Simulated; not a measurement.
{"formula": "Cs2AgGaF6", "space_group": "Fm-3m", "property": "refractive index and optical absorption", "method": {"name": "r²SCAN by independent particles, moved to HSE06's gap, without excitons, local fields, phonons or spin–orbit coupling", "program": "dft", "known_error": "In our tests on 54 crystals with direct gaps over 1.2 eV, it missed the refractive index measured below the gap by 3% on average, while Abbe numbers were about a quarter too high, and absorption near the edge was often only half the measured."}, "notes": ["The onsets rest on HSE06's gap, which is too narrow in such halides, and leave out excitons, which lower a real edge and so take back part of that error. In our tests on five, that gap lay from 1.5 eV under the measured edge of absorption to 0.3 above it.", "The remaining notes are on the crystal's structure and ground state.", "r²SCAN puts Cu's and Ag's filled d levels too high, so such a compound's gap is typically 1 to 2 eV too narrow, and can close."], "caution": "Some of these results are doubtful; see the notes after them.", "values": {"refractive_index_at_long_wavelengths": 1.57, "electronic_permittivity": 2.46, "refractive_index_at_589_nm": 1.58, "abbe_number": 76, "onset_of_direct_absorption_at_1_per_μm_eV": 6.3, "onset_above_band_gap_eV": 1.42, "onset_of_direct_absorption_at_10_per_μm_eV": 8.14, "direct_absorption_at_589_nm_per_μm": 0, "efficiency_of_an_ideal_solar_cell_0.5_μm_thick_by_direct_absorption_percent": 0.0}, "structure": {"cell": {"a": 8.794}, "sites": [["Cs", "8c", 0.25, 0.25, 0.25], ["Ag", "4a", 0, 0, 0], ["Ga", "4b", 0.5, 0.5, 0.5], ["F", "24e", 0.2828, 0, 0]], "relaxed_in": "r²SCAN", "starting_structure": "a calculated one from the Materials Project"}, "ground_state": {"method": "r²SCAN", "program": "dft", "energy_above_hull_meV_per_atom": 0, "magnetic_order": "none"}, "notes_on_the_results": {"notes": ["Every transition is moved up by 1.46 eV, which makes the least direct gap 4.88 eV, as in HSE06. That is also its band gap.", "The transition across r²SCAN's least direct gap, at Γ, is forbidden or nearly so: its Kane energy 2|p|²/m is under 0.01 eV. The first transition at that point whose mean Kane energy is 1 eV or more lies 2.24 eV higher.", "Direct absorption that is under 1 per μm, but can still matter in a thick piece, begins at the least direct gap of 4.88 eV.", "Up to 12 eV, the mean ε₂, smoothed by 0.1 eV, has peaks of 1.8 at 8.5 eV, 1.0 at 9.2 eV and 2.2 at 10.8 eV.", "Spin–orbit coupling, which is left out, narrows the band gap by 0.06 eV, and may move the onsets by as much."]}, "run_times": {"this_property": ["HSE06 single point with band energies (10 atoms, 3×3×3 k-mesh, bands at 3 k-points): 9 s on 16 vCPUs (Intel Xeon).", "r²SCAN single point with independent-particle optics (10 atoms, 5×5×5 k-mesh, 81 bands, k·p interpolation between the k-points): 12 s on 4 vCPUs (AMD EPYC).", "r²SCAN single point with independent-particle optics (10 atoms, 5×5×5 k-mesh, 1 k-point for the optics, 18 empty bands): 5 s on 4 vCPUs (Intel Xeon).", "Together these used 3.5 vCPU-minutes."]}}